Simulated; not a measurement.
{"formula": "Ba2ScAlSe5", "space_group": "Cmc2_1", "property": "lattice thermal conductivity", "of": {"temperature_K": 300}, "method": {"name": "the phonons' Boltzmann equation with three-phonon, four-phonon and isotope scattering, and wave-like tunnelling between branches, on forces from r²SCAN+rVV10", "program": "The DFT code, phono3py 4.13 and FourPhonon 1.3, with our own scripts for the force constants", "known_error": "In our test of r²SCAN near 300 K on 44 crystals that are bonded in three dimensions, it lay typically 13% above single crystals' measured values and 50% above polycrystals', and one in ten was off by a factor of 2."}, "notes": ["The crystal is taken as perfectly ordered, and any mixing of its elements on one kind of site, as in a solid solution, would usually lower the conductivity, and greatly if their masses differ widely.", "The conductivity is a mean over directions, for the perfect lattice as it is at 0 K, whether or not that survives to this temperature.", "The force constants were fitted to the forces in 78 randomly displaced supercells, with Born charges found by perturbation theory with r²SCAN.", "The strongest bonds set the cubic forces' share, which says little of a loosely held atom.", "The carriers' medians are weighted by the heat that each mode carries, and that of the free path needn't be the product of the other two. These medians follow whichever modes still carry the heat, so more scattering can raise them.", "The carriers' speed along a direction is only its part that way, and the figures that name no direction are of the mean.", "Branches are counted from the lowest at each wavevector.", "The phonons' mesh has 390 wavevectors, and a listed mode's share of the heat is that of all its equivalent wavevectors together. The modes nearest Γ also stand for the longer waves that the mesh misses, so their shares, and those of the lowest frequencies, depend on the mesh.", "Tunnelling between branches is in the conductivity, and is left out of the shares of the heat and of the medians.", "An element's sites are numbered in the order in which the structure lists them.", "Wavevectors q are in the reciprocal axes of the conventional cell. After ≡ comes the shortest equivalent one.", "The remaining notes are on the crystal's structure and ground state.", "The gap in r²SCAN+rVV10 is typically 20 to 30% too narrow, by our tests."], "values": {"conductivity_W_per_m_K": 2.0, "conductivity_by_axis_W_per_m_K": {"a": 3.5, "b": 1.0, "c": 1.4}, "isotopically_pure_conductivity_W_per_m_K": 2.0, "conductivity_in_100_nm_grains_W_per_m_K": 1.4, "conductivity_by_axis_within_one_100_nm_grain_W_per_m_K": {"a": 2.7, "b": 0.65, "c": 0.96}, "frequency_below_which_heat_is_carried_in_100_nm_grains_cm-1": {"50%": 49, "90%": 139}, "percent_of_heat_by_the_lowest_three_branches_in_100_nm_grains": 42, "lattice_thermal_diffusivity_mm2_per_s": 1.4, "isochoric_heat_capacity_MJ_per_m3_K": 1.41, "heat_carriers": {"median_free_path_nm": 22, "median_speed_km_per_s": 1.8, "median_lifetime_ps": 11, "percent_of_heat_capacity_that_carries_half_the_heat": 1.3}, "heat_carriers_along_the_best_direction": {"median_speed_km_per_s": 1.4, "median_lifetime_ps": 8.9, "percent_of_heat_capacity_that_carries_half_the_heat": 1.7}, "heat_carriers_along_the_worst_direction": {"median_speed_km_per_s": 1.5, "median_lifetime_ps": 24, "percent_of_heat_capacity_that_carries_half_the_heat": 0.16}, "frequency_below_which_heat_is_carried_cm-1": {"50%": 38, "90%": 116}, "percent_of_heat_by_frequency_cm-1": {"0 to 20": 21, "20 to 40": 32, "40 to 60": 17, "60 to 80": 11, "80 to 100": 7, "100 to 120": 3, "120 to 140": 3, "140 to 160": 1, "160 to 180": 0, "180 to 200": 1, "over 200": 4}, "percent_of_heat_by_branch": {"1": 20, "2": 17, "3": 17, "4": 8, "5": 4, "6": 2, "7 to 54": 31}, "modes_that_carry_the_most_heat": [{"branch": 3, "at": "q = (1/13, 0, 0)", "equivalent_wavevectors": 2, "frequency_cm-1": 27, "speed_km_per_s": 4.1, "lifetime_ps": 39, "percent_of_heat": 3.1}, {"branch": 1, "at": "q = (1/13, 0, 1/5)", "equivalent_wavevectors": 4, "frequency_cm-1": 17, "speed_km_per_s": 2.1, "lifetime_ps": 83, "percent_of_heat": 2.8}, {"branch": 3, "at": "q = (0, 0, 1/5)", "equivalent_wavevectors": 2, "frequency_cm-1": 18, "speed_km_per_s": 3.4, "lifetime_ps": 57, "percent_of_heat": 2.4}, {"branch": 2, "at": "q = (1/13, 1/3, 1/5)", "equivalent_wavevectors": 8, "frequency_cm-1": 21, "speed_km_per_s": 2.0, "lifetime_ps": 40, "percent_of_heat": 2.2}, {"branch": 3, "at": "q = (1/13, 1/3, 0)", "equivalent_wavevectors": 4, "frequency_cm-1": 34, "speed_km_per_s": 3.8, "lifetime_ps": 19, "percent_of_heat": 2.2}, {"branch": 3, "at": "q = (0, 1/3, 1/5)", "equivalent_wavevectors": 4, "frequency_cm-1": 27, "speed_km_per_s": 3.1, "lifetime_ps": 27, "percent_of_heat": 1.9}, {"branch": 4, "at": "q = (1/13, 1/3, 1/5)", "equivalent_wavevectors": 8, "frequency_cm-1": 40, "speed_km_per_s": 3.6, "lifetime_ps": 11, "percent_of_heat": 1.9}, {"branch": 2, "at": "q = (0, 1/3, 0)", "equivalent_wavevectors": 2, "frequency_cm-1": 14, "speed_km_per_s": 2.4, "lifetime_ps": 73, "percent_of_heat": 1.8}], "heat_capacity_weighted_anharmonic_linewidth_percent_of_frequency": 1.6, "cubic_forces_at_classical_thermal_displacements_percent_of_harmonic": 19, "four_phonon_percent_of_heat_carrying_phonons_scattering": 7, "tunnelling_percent_of_conductivity": 7}, "structure": {"cell": {"a": 4.107, "b": 18.557, "c": 13.191}, "sites": [["Ba", "4a", 0, 0.1207, 0], ["Ba", "4a", 0, 0.1304, 0.3662], ["Sc", "4a", 0, 0.2075, 0.661], ["Al", "4a", 0, 0.4378, 0.2542], ["Se", "4a", 0, 0.0498, 0.6521], ["Se", "4a", 0, 0.2955, 0.0291], ["Se", "4a", 0, 0.3124, 0.306], ["Se", "4a", 0, 0.3462, 0.6806], ["Se", "4a", 0, 0.5, 0.4079]], "relaxed_in": "r²SCAN+rVV10", "starting_structure": "a calculated one from the Alexandria database"}, "ground_state": {"method": "r²SCAN+rVV10", "program": "dft", "energy_above_hull_meV_per_atom": 9, "magnetic_order": "none"}, "notes_on_the_results": {"notes": ["The conductivity would be 8% higher without four-phonon scattering, and 2% lower in the relaxation-time approximation.", "Our own correction for the longest sound waves, which phono3py's mesh samples poorly, gives 12% of the conductivity.", "The grains' walls are taken to scatter every phonon. The conductivity in grains includes 0.13 W/(m K) of tunnelling, which was calculated again with the walls' scattering added to the modes' widths. The values by axis within one grain include tunnelling.", "Tunnelling isn't calculated again for the mean values without four-phonon scattering and with one isotope of each element, but is held at 0.13 W/(m K).", "By the fitted force constants, the lowest optical mode at Γ is 34 cm⁻¹, with 58% of its kinetic energy on Se (21% on Se1 and 14% on Se2) and 34% on Ba (18% on Ba1 and 16% on Ba2); and the lowest mode of the waves that double the cell, at the zone-boundary point q = (1, 0, 0) ≡ (0, 1, 0), is 23 cm⁻¹, moving the atoms mostly along c, with 52% of its kinetic energy on Ba (30% on Ba2 and 22% on Ba1) and 40% on Se (14% on Se4 and 13% on Se2). Under 40 cm⁻¹ the fit can be off by tens of cm⁻¹, and can hide a weak instability. A mode can be low because its atoms are heavy, so these shares needn't show which atom is held most loosely.", "A separate calculation of its harmonic spectrum, by frozen waves, found no imaginary mode at its own wavevectors."]}, "run_times": {"this_property": ["Drawing of randomly displaced supercells: 2 s on 4 vCPUs (AMD EPYC).", "r²SCAN+rVV10 single point, 82 runs: from 11 s (90 atoms, 2 k-points) to 1.9 min (90 atoms, 2×2×2 k-mesh) on 16 vCPUs, summing to 42 min.", "r²SCAN DFPT permittivity and Born charges with their ground state (18 atoms, 40 k-points, further k-points of its own for the field's response): 89 s on 16 vCPUs (Intel Xeon).", "phono3py and FourPhonon, phonon Boltzmann transport with three-phonon scattering and randomly sampled four-phonon processes, after a fit of force constants to given forces (18 atoms, 390 three-phonon q-points): 4.1 min on 16 vCPUs (AMD EPYC).", "Together these used 13 vCPU-hours."]}}